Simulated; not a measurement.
{"formula": "BaZn2As2", "space_group": "Pnma", "property": "the gap in a hybrid made for molecules, with unscreened exchange at long range", "method": {"name": "a long-range corrected hybrid, starting from the crystal as relaxed in r²SCAN", "program": "dft", "settings": {"hybrid": "LC-wPBE"}, "run_in": "LC-ωPBE", "as_run": ["The DFT code calculated the crystal as relaxed in r²SCAN, with no atom moved, in LC-ωPBE, which has no exact exchange at short range and 100% at long range, on PBE."], "in_general": "CAM-B3LYP (Yanai et al., 2004) and LC-ωPBE (Vydrov and Scuseria, 2006) lack a crystal's screening. Spin–orbit coupling and zero-point motion are left out. Allowing for those, in our tests CAM-B3LYP's gaps were 1 to 3 eV too wide in semiconductors and main-group oxides, and LC-ωPBE's 4 to 5, reaching 5 and 7 with partly filled d shells. CAM-B3LYP was within about 1 eV in alkali halides and alkaline-earth fluorides. The DFT code gives the levels and the moments. Our own scripts find the band edges, taking levels between the k-mesh's points from a like hybrid of shorter range."}, "notes": ["The DFT code calculated the crystal as relaxed in r²SCAN, with no atom moved, in LC-ωPBE, which has no exact exchange at short range and 100% at long range, on PBE."], "values": {"band_gap_by_LC-ωPBE_in_eV": 4.69}, "structure": {"cell": {"a": 10.032, "b": 4.246, "c": 10.874}, "sites": [["Ba", "4c", 0.247, 0.25, 0.3262], ["Zn", "4c", 0.048, 0.25, 0.6172], ["Zn", "4c", 0.099, 0.25, 0.0505], ["As", "4c", 0.3504, 0.25, 0.0399], ["As", "4c", 0.4788, 0.25, 0.6595]], "relaxed_in": "r²SCAN", "starting_structure": "a measured one from the Crystallography Open Database"}, "notes_on_the_results": {"notes": ["Band gap (LC-ωPBE): 4.69 eV, direct, at Γ. r²SCAN's own gap is 0.54 eV, and direct."]}, "run_times": {"this_calculation": ["LC-ωPBE single point (20 atoms, 32 k-points): 2.0 min on 32 vCPUs (Intel Xeon)."]}}